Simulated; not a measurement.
{"formula": "C", "crystal": "diamond", "space_group": "Fd-3m", "property": "how much a point defect lowers the lattice thermal conductivity", "of": {"defect": "Ga on C's site", "site": "8a (0.125, 0.125, 0.125)", "charge": 1, "unpaired_electrons": 0, "masses_amu": {"Ga": 69.7, "C": 12.0}, "1e20_per_cm3_as_percent_of_the_atoms": 0.056}, "method": {"programs": "VASP 6.6.1, with our own scripts for the relaxations and force constants", "steps": ["The defect's spin and starting structure were taken from a separate search of ours in VASP, among several structures.", "The aim was to relax it in r²SCAN in supercells of 64 and 216 sites, and in HSE06 and PBEsol in 64, in a uniform background charge, and to take its force constants from moving the nearby atoms by ±0.02 Å, for its scattering of phonons. The runs have a cutoff of 420 eV and one k-point, away from Γ, but for r²SCAN's relaxation in the small supercell, which has 4 symmetric ones."], "sites_in_the_supercells": {"small": 64, "large": 216}}, "no_result": "Relaxed in r²SCAN, in the small supercell with 4 symmetric k-points, its highest filled level lies only 0.07 eV below the lowest empty one of that spin. Its vibrations would then mix those levels, which force constants don't describe.", "structure": {"host": {"cell_in_Å": {"r²SCAN": {"a": 3.561}, "HSE06": {"a": 3.543}, "PBEsol": {"a": 3.555}}, "sites_in_r²SCAN": [["C", "8a", 0.125, 0.125, 0.125]], "origin_choice": 2, "starting_structure": "a measured one from the Crystallography Open Database"}}, "notes": ["VASP prints its BRMIX warning once in a charged cell's first, rough run, since that starts from neutral atoms' density. That one is harmless."], "run_times": ["r²SCAN relaxation in VASP (64 atoms): 363 s on 32 vCPUs (AMD EPYC)."]}